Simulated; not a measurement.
{"formula": "La4Cu6MnS10", "space_group": "P-1", "property": "relaxed structure and ground state", "method": {"name": "revPBE+D3", "program": "dft", "in_general": "The crystal is relaxed with density functional theory in a plane-wave PAW code, using revPBE+D3, with spin. That is revPBE, a GGA functional, with the D3(BJ) correction for dispersion forces. DFT starts from a learned potential's guess (PET-MAD or PET-OMat) where that lies near the starting structure, and from the starting structure too where the guess goes far. A few collinear magnetic orders are tried wherever a moment survives, and the relaxation keeps the starting symmetry unless such an order lowers it. All this is at 0 K, for perfectly ordered crystals, without zero-point energy, spin–orbit coupling or a Hubbard U."}, "caution": "Some of these results are doubtful; see the notes after them.", "values": {"volume_Å3_per_atom": 18.23, "density_g_per_cm3": 5.69, "formation_energy_eV_per_atom": -1.252, "band_gap_eV": 1.24, "least_direct_gap_eV": 1.3, "magnetic_order": "antiferromagnetic", "net_spin_moment_μB_per_formula_unit": 0.0, "largest_atomic_spin_moment_μB": 4.09}, "structure": {"cell": {"a": 6.362, "b": 7.229, "c": 8.71, "alpha": 83.24, "beta": 74.36, "gamma": 89.98}, "sites": [["La", "2i", 0.2297, 0.4274, 0.6769], ["La", "2i", 0.4437, 0.0888, 0.2548], ["Cu", "2i", 0.0456, 0.829, 0.5468], ["Cu", "2i", 0.181, 0.4083, 0.0748], ["Cu", "2i", 0.2649, 0.7181, 0.1552], ["Mn", "1a", 0, 0, 0], ["S", "2i", 0.0113, 0.9229, 0.2847], ["S", "2i", 0.1961, 0.4188, 0.3332], ["S", "2i", 0.1779, 0.6919, 0.9149], ["S", "2i", 0.3714, 0.1991, 0.9299], ["S", "2i", 0.4098, 0.7721, 0.4969]], "relaxed_in": "revPBE+D3", "starting_structure": "a measured one from the Crystallography Open Database", "before_relaxation": {"space_group": "P-1", "cell": {"a": 6.608, "b": 7.325, "c": 8.784, "alpha": 83.46, "beta": 74.4, "gamma": 90}, "sites": [["La", "2i", 0.2226, 0.4264, 0.6741], ["La", "2i", 0.4391, 0.0902, 0.2543], ["Cu", "2i", 0.0617, 0.8378, 0.5549], ["Cu", "2i", 0.1653, 0.4006, 0.0739], ["Cu", "2i", 0.2822, 0.6996, 0.1607], ["Mn", "1a", 0, 0, 0], ["S", "2i", 0.028, 0.9134, 0.2838], ["S", "2i", 0.182, 0.4085, 0.3344], ["S", "2i", 0.1878, 0.6903, 0.9166], ["S", "2i", 0.3669, 0.199, 0.9267], ["S", "2i", 0.4161, 0.7692, 0.4976]]}}, "measured": ["Measured at an unlisted temperature: a = 6.608 Å, b = 7.325 Å, c = 8.784 Å, α = 83.46°, β = 74.40° and γ = 90.00° (Ijjaali et al., Journal of Solid State Chemistry 172, 127, 2003; COD 1531571). The relaxed volume is 5.8% smaller. In the measured cell, the relaxed fractional coordinates put every atom within 0.19 Å of its measured place."], "notes_on_the_results": {"notes": ["Relaxed La₄Cu₆MnS₁₀: space group P-1, 21 atoms in the primitive cell, 18.23 Å³ per atom, 5.69 g/cm³", "Neighbours: La1 has 9 S (7 at 2.85 to 3.07 and 2 at 3.79 to 3.80 Å), 5 Cu at 3.21 to 3.60 Å, 1 Mn at 3.92 Å and 1 La at 3.99 Å [1 more Cu at 3.97 Å]. La2 has 7 S at 2.83 to 3.00 Å and 4 Cu at 3.21 to 3.44 Å [1 more S at 3.87 Å]. Cu1 has 4 S at 2.29 to 2.42 Å, 1 Cu at 2.63 Å and 3 La (1 at 3.22, 1 at 3.32 and 1 at 3.44 Å) [CuS₄ tetrahedron, angles 102 to 117°]. Cu2 has 4 S at 2.23 to 2.37 Å, 1 Cu at 2.52 Å, 3 La (1 at 3.24, 1 at 3.34 and 1 at 3.38 Å) and 1 Mn at 3.36 Å [1 more Cu at 3.16 Å]. Cu3 has 4 S at 2.29 to 2.47 Å, 1 Cu at 2.52 Å, 1 Mn at 3.07 Å and 2 La at 3.21 Å [CuS₄ tetrahedron, angles 103 to 120°]. Mn has 6 S (2 at 2.50, 2 at 2.59 and 2 at 2.65 Å) [MnS₆ octahedron, angles 84 to 96°]. S1 has 3 Cu (1 at 2.34, 1 at 2.37 and 1 at 2.42 Å), 1 Mn at 2.50 Å and 2 La at 2.90 and 2.94 Å. S2 has 3 Cu (1 at 2.29, 1 at 2.32 and 1 at 2.47 Å) and 4 La (3 at 2.91 to 3.07 and 1 at 3.79 Å). S3 has 3 Cu (1 at 2.33, 1 at 2.34 and 1 at 2.37 Å), 1 Mn at 2.59 Å and 2 La at 2.83 and 2.94 Å. S4 has 2 Cu at 2.23 and 2.29 Å (111° apart), 1 Mn at 2.65 Å and 3 La (1 at 2.84, 1 at 2.93 and 1 at 3.00 Å). S5 has 1 Cu at 2.29 Å and 4 La at 2.85 to 2.89 Å. The shortest La–Mn distance is 3.74 Å.", "Formation energy: −1.252 eV per atom, from double hcp La (space group P6_3/mmc), fcc Cu (space group Fm-3m), antiferromagnetic γ-Mn (space group I4/mmm, not its usual form) and orthorhombic S₈ (space group Fddd).", "D3's coefficients for Mn aren't steady in this crystal. As its lengths go from 85% to 102%, their change moves D3's energy by 16.6 meV per atom, by the program s-dftd3. In our tests of HSE06+D3, crystals in which it moved by over 8 meV per atom typically came out 2% larger in volume than in r²SCAN+rVV10, and others 3% smaller. So this cell and its energy may be false.", "Magnetism: antiferromagnetic, with no net moment. Spins are opposed in all of the Mn–Mn pairs at 6.36 Å and in all at 7.23 Å. The spins form alternating (111) layers, 4.6 Å apart. The moments within atomic spheres, whose radii are about 0.4 of each atom's shortest bond and so grow with it, are Mn ±4.09 μB. With these spins parallel, the net moment is 5.00 μB per formula unit, which counts the spin outside the spheres too.", "This is the lowest state found from eight collinear starts. On the structure relaxed from parallel spins, rougher runs with fewer k-points give the states these energies in meV per Mn, by the share of Mn–Mn pairs that are opposed: this order (all at 6.36 Å, all at 7.23 Å and all at 8.71 Å), −9.6; none at 6.36 Å, all at 7.23 Å and all at 8.71 Å, −8.9; all at 6.36 Å, none at 7.23 Å and all at 8.71 Å, −7.6; none at 6.36 Å, none at 7.23 Å and all at 8.71 Å, −6.8; parallel, 0. With the full k-points, and relaxed only where that promised a gain, this state lies 9.9 meV per Mn below parallel spins. Relaxing this order promised next to no gain, so its structure is the one to which the parallel start relaxed. The list leaves out further states, from −6.2 up.", "Band gap (revPBE+D3): 1.24 eV, indirect. The least direct gap is 1.30 eV. That is in the zone of the magnetic cell, which is twice as large as the crystal's primitive cell and folds its bands."], "on_the_method": {"caveats": ["D3's coefficients for Mn aren't steady in this crystal. As its lengths go from 85% to 102%, their change moves D3's energy by 16.6 meV per atom, by the program s-dftd3. In our tests of HSE06+D3, crystals in which it moved by over 8 meV per atom typically came out 2% larger in volume than in r²SCAN+rVV10, and others 3% smaller. So this cell and its energy may be false.", "D3's coefficients change steeply with this crystal's size, which may have given it a false cell, energy, modulus or magnetic order."]}}, "run_times": {"this_calculation": ["The learned potential PET-OMat, first guess at the structure, which DFT may not use (21 atoms): 13 s on 4 vCPUs (AMD EPYC).", "revPBE+D3 single point (21 atoms, 30 k-points, spin-polarised): 28 s on 4 vCPUs (AMD EPYC).", "revPBE+D3 single point, 16 runs (spin-polarised): from 8 s (21 atoms, 36 k-points, light settings) to 49 s (42 atoms, 60 k-points) on 16 vCPUs, summing to 5.8 min.", "revPBE+D3 relaxation, 2 runs (21 atoms, spin-polarised): 16 s (48 k-points, 2 steps) and 68 s (30 k-points, 7 steps) on 16 vCPUs (AMD EPYC).", "revPBE+D3 single point with band energies, 4 runs (42 atoms, 60 k-points, spin-polarised): from 57 s (bands at 30 k-points) to 3.6 min (bands at 76 k-points) on 16 vCPUs (AMD EPYC), summing to 7.8 min.", "s-dftd3, D3 dispersion energies at several volumes (21 atoms): 2 s on 4 vCPUs (AMD EPYC).", "Together these used 4.1 vCPU-hours."]}}